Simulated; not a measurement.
{"formula": "La4Ni3Ge12", "space_group": "Pmm2", "property": "relaxed structure and formation energy", "method": {"name": "r²SCAN", "program": "dft", "known_error": "On alloys and other crystals with few anions or none in our tests, it missed measured formation enthalpies by 0.05 eV per atom and volumes by 1.5% on average. Its competing phases and elements may have used any of our builds. Put on one zero, their energies agreed within 0.13 meV per atom in nine of ten, but about one magnetic run in fifty ended in another state."}, "notes": ["A learned potential took the relaxation's first steps, and DFT finished it. No distortion of lower symmetry was looked for, except any that an order of spins or orbitals brings, so the crystal may be unstable against one.", "The hull is built from a list of measured and predicted phases of these elements, in the same method. Most of those were relaxed by a learned potential and then loosely by DFT, which in a few left the potential's cell as it was.", "In our tests the cohesive energies of 22 transition metals missed by 0.4 eV per atom on average, and a compound carries its elements' errors in proportion.", "The states at the Fermi level are averaged over about 0.1 eV.", "A label such as La1 counts that element's sites, in the structure's order.", "The formation energy is relative to double hcp La, ferromagnetic fcc Ni and diamond Ge.", "Our list of phases has no other structure of this formula, so none was compared."], "structure": {"cell": {"a": 4.134, "b": 4.21, "c": 22.1}, "sites": [["La", "1a", 0, 0, 0], ["La", "1a", 0, 0, 0.331], ["La", "1c", 0.5, 0, 0.4964], ["La", "1c", 0.5, 0, 0.8308], ["Ni", "1b", 0, 0.5, 0.5559], ["Ni", "1b", 0, 0.5, 0.77], ["Ni", "1d", 0.5, 0.5, 0.2729], ["Ge", "1a", 0, 0, 0.6076], ["Ge", "1a", 0, 0, 0.7188], ["Ge", "1b", 0, 0.5, 0.1077], ["Ge", "1b", 0, 0.5, 0.2198], ["Ge", "1b", 0, 0.5, 0.4481], ["Ge", "1b", 0, 0.5, 0.8785], ["Ge", "1c", 0.5, 0, 0.1087], ["Ge", "1c", 0.5, 0, 0.2202], ["Ge", "1d", 0.5, 0.5, 0.3802], ["Ge", "1d", 0.5, 0.5, 0.6076], ["Ge", "1d", 0.5, 0.5, 0.7189], ["Ge", "1d", 0.5, 0.5, 0.947]], "relaxed_in": "r²SCAN", "before_relaxation": {"source": "a guess, made by putting other elements into another crystal's structure, and relaxing or resizing it with learned potentials", "space_group": "Pmm2", "cell": {"a": 4.142, "b": 4.2, "c": 22.066}, "sites": [["La", "1a", 0, 0, 0], ["La", "1a", 0, 0, 0.3315], ["La", "1c", 0.5, 0, 0.4968], ["La", "1c", 0.5, 0, 0.8304], ["Ni", "1b", 0, 0.5, 0.5558], ["Ni", "1b", 0, 0.5, 0.7697], ["Ni", "1d", 0.5, 0.5, 0.2737], ["Ge", "1a", 0, 0, 0.6073], ["Ge", "1a", 0, 0, 0.7186], ["Ge", "1b", 0, 0.5, 0.1085], ["Ge", "1b", 0, 0.5, 0.2204], ["Ge", "1b", 0, 0.5, 0.4486], ["Ge", "1b", 0, 0.5, 0.8782], ["Ge", "1c", 0.5, 0, 0.1093], ["Ge", "1c", 0.5, 0, 0.2208], ["Ge", "1d", 0.5, 0.5, 0.3809], ["Ge", "1d", 0.5, 0.5, 0.6074], ["Ge", "1d", 0.5, 0.5, 0.7187], ["Ge", "1d", 0.5, 0.5, 0.9464]]}}, "values": {"formation_energy_eV_per_atom": -0.595, "energy_above_hull_meV_per_atom": 37, "cohesive_energy_eV_per_atom": 4.61, "band_gap_eV": 0.0, "states_at_fermi_level_per_eV_per_atom": 0.29, "unenhanced_sommerfeld_coefficient_mJ_per_K2_per_mol_of_atoms": 0.68, "density_g_per_cm3": 6.92, "volume_Å3_per_atom": 20.24, "magnetic_order": "none", "dimensions_of_bonding": 3, "is_polar": true, "nearest_neighbours_Å": {"Ni–Ge": 2.36, "Ge–Ge": 2.46, "La–Ge": 3.13}, "neighbours": {"La1": "10 Ge (6 at 3.17, 2 at 3.18 and 2 at 3.41 Å)", "La2, La3 and La4": "10 Ge at 3.13 to 3.33 Å and 4 Ni at 3.22 to 3.24 Å", "Ni1, Ni2 and Ni3": "5 Ge at 2.36 to 2.41 Å and 4 La at 3.22 to 3.24 Å", "Ge1, Ge2, Ge4, Ge8, Ge10 and Ge11": "2 Ni at 2.36 to 2.41 Å, 1 Ge at 2.46 to 2.48 Å and 2 La at 3.21 to 3.25 Å [4 more Ge at 2.95 Å]", "Ge3 and Ge7": "5 Ge (1 at 2.46 to 2.48 and 4 at 2.95 Å) and 2 La at 3.17 to 3.18 Å", "Ge5, Ge6 and Ge9": "1 Ni at 2.37 to 2.40 Å, 2 Ge at 2.55 to 2.56 Å and 6 La at 3.13 to 3.41 Å", "Ge12": "2 Ge at 2.56 Å (108° apart) and 6 La (4 at 3.17 and 2 at 3.32 Å)"}, "lowest_mixture_of_other_formulas": [{"formula": "LaNiGe2", "space_group": "Cmcm", "share_of_atoms": 0.632, "formation_energy_eV_per_atom": -0.809, "structure_is_from": "the Materials Project"}, {"formula": "Ge", "share_of_atoms": 0.219}, {"formula": "La6Ge11", "space_group": "P2_1/c", "share_of_atoms": 0.149, "formation_energy_eV_per_atom": -0.808, "structure_is_from": "the Materials Project"}], "energy_above_that_mixture_meV_per_atom": 37}, "notes_on_the_results": {"notes": ["The relaxed crystal is itself among the listed phases, one built by analogy with a form of Ho₄Ni₃Ge₁₂.", "No lower state came from starting with parallel or opposed spins.", "Its electrons could fill whole bands, but these overlap the next by at least 1.93 eV."]}, "run_times": {"relaxation_and_ground_state": ["The learned potential PET-OMat, first guess at the structure, which DFT may not use (19 atoms): 11 s on 4 vCPUs (AMD EPYC).", "r²SCAN single point, 5 runs (19 atoms): from 72 s (30 k-points, spin-polarised) to 79 s (112 k-points, light settings) on 4 vCPUs (Intel Xeon), summing to 6.3 min.", "r²SCAN single point, 11 runs: from 31 s (19 atoms, 240 k-points) to 61 s (38 atoms, 50 k-points, spin-polarised, light settings) on 16 vCPUs (Intel Xeon), summing to 7.7 min.", "r²SCAN relaxation (19 atoms, 98 k-points, 6 steps): 47 s on 16 vCPUs (Intel Xeon).", "r²SCAN single point with band energies (19 atoms, 128 k-points, bands at 134 k-points): 33 s on 16 vCPUs (AMD EPYC).", "Together these used 2.8 vCPU-hours."]}}